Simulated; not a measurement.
{"material": "amorphous SiO₂/largely crystalline HfO₂ with an oxide layer of 75% Hg and 25% Ta", "family": "dipole layers between amorphous silica and largely crystalline hafnia", "design": {"dopant": "Hg", "codopant": "Ta", "share": 25}, "added_cations_1e14_per_cm2": {"Hg": 5.44, "Ta": 1.81}, "method": "Learned potentials made this structure. NEP89 quenched the two films, and PET-MAD relaxed them, and then, with every mass set to 25 u, melted the middle of the stack at 5000 K, held it at 3200 K for 4.5 ps, cooled it to 1400 K in 9 ps and then to 100 K, and relaxed it. r²SCAN at 500 eV (PAW, Γ point, dipole correction) then relaxed it for up to 12 steps, towards 0.12 eV/Å. Atoms tagged 0 stayed where the potentials put them, and those tagged 2 moved as one body. The undoped stacks' and crystalline oxides' values were calculated beforehand in the DFT code, with the same PAW files. A threshold shift is the vacuum step of a blank, which is the same stack with a layer of HfO₂, less this stack's.", "check_against_measurements": "This method missed its check: for six elements, differences between mean shifts were 0.32 V off, where 0.25 was allowed and predicting no change gives 0.44. That supports a large change's direction, and not its size. The other quantities are unchecked. No measured shift was compared for Hg.", "limits": "There is no silicon channel, gate metal or fixed charge, and the layer was put at the interface by hand. The potentials have no explicit long-range electrostatics. PET-MAD's energies favour large dipoles more than r²SCAN's do, so it probably exaggerates differences between layers. The slab's free faces can set its gap. The melt's height is fixed by an assumed volume for each oxide, which the added thickness mostly repeats.", "note": "This is one small glass. Its step scatters from glass to glass by 0.6 to 1.2 V, depending on the layer, so only the mean of many is a prediction. A state's shares are as the DFT code divides it among the atoms, and another division would give other shares.", "zero_of_the_shifts": "The blank only adds HfO₂ to HfO₂, which should shift nothing, yet its vacuum step lies 0.26 ± 0.05 V from that of the stack with no layer, for an unknown cause. So the zero of these shifts is unsure by about that much, and those from the blank were mostly more negative than the measured ones.", "r2SCAN": {"vacuum_step_hafnia_less_silica_eV": -0.917, "slab_gap_eV": 2.026, "highest_filled_state_shares": {"O": 0.93, "Si": 0.02, "Hf": 0.02, "Hg": 0.03, "Ta": 0.0}, "lowest_empty_state_shares": {"O": 0.48, "Si": 0.03, "Hf": 0.01, "Hg": 0.43, "Ta": 0.06}, "threshold_shift_V": -1.086, "largest_force_left_eV_per_angstrom": 0.453, "dopants": {"Hg": {"effective_coordination_number": 2.58, "oxygen_bond_angstrom": 2.094, "share_of_its_oxygens_on_Si": 0.67, "share_of_its_oxygens_on_Hf": 0.25}, "Ta": {"effective_coordination_number": 4.68, "oxygen_bond_angstrom": 1.923, "share_of_its_oxygens_on_Si": 0.8, "share_of_its_oxygens_on_Hf": 0.2}}, "Si_O_Si_bridges": 37, "oxygens_on_one_Si": 22, "O_O_bonds": 0}, "structure_from_the_learned_potentials": {"cell_angstrom": [10.5, 10.5, 30.0], "elements": "O O Si O Si Si Si O O O O Si O O O O O O O Si O Si O Si O Si Si O O Si O Si O O O O O Si O O Si O Si Si O O Si O O O O Si Si O O O Si O Si O O O O O O O O Si O Si Si O Hf O O Hf O Hf O O Hf O Hf O O O O O Hf Hf O O Hf O O O O Hf O O Hf O O O O O O O Hf Hf O O O O Hf O Hf O Hf Hf O O Hf Hf Hf O O Hf O O Hf O Hf O O O O Hf O Hf O O O O O O Hg Hg O O Hg Ta Hg Hg O O Hg O O O O Ta O", "tags": "0111000110110110100101010110110110111100010001011111101100011000100111012211111112222121122112112121121111221221212222211222112122222111221121211111111111111111111", "positions_angstrom": [[1.367, 3.552, 9.267], [0.953, 4.974, 11.683], [6.923, 4.782, 9.776], [5.464, 2.678, 11.237], [2.68, 0.043, 7.472], [1.785, 3.06, 7.771], [7.221, 2.867, 6.156], [3.471, 9.531, 13.203], [9.301, 10.282, 11.148], [1.906, 1.447, 7.704], [7.321, 8.596, 11.62], [2.628, 8.482, 12.289], [5.672, 4.278, 8.859], [3.147, 0.63, 15.187], [4.832, 7.015, 12.897], [3.459, 10.0, 8.818], [5.002, 4.387, 13.067], [0.466, 3.497, 6.846], [2.461, 7.602, 8.798], [1.578, 4.036, 15.811], [6.526, 1.433, 5.755], [10.002, 8.235, 17.696], [8.234, 2.994, 7.508], [7.731, 9.902, 10.783], [9.153, 5.465, 6.778], [5.757, 5.767, 12.526], [7.017, 2.369, 11.401], [6.089, 9.77, 6.989], [7.017, 0.784, 11.162], [4.027, 0.424, 13.844], [8.081, 5.749, 9.096], [10.483, 9.154, 11.064], [1.021, 2.306, 11.588], [5.876, 3.805, 6.369], [0.625, 2.647, 16.039], [9.759, 7.749, 11.324], [6.147, 5.595, 10.944], [1.588, 3.66, 10.914], [10.291, 7.312, 8.091], [7.688, 7.738, 7.566], [4.943, 3.433, 7.679], [10.263, 1.453, 19.183], [8.811, 6.591, 7.899], [9.366, 3.856, 6.626], [3.839, 0.305, 6.324], [3.55, 8.36, 10.941], [5.399, 0.698, 6.721], [3.171, 3.721, 11.247], [9.765, 0.771, 14.559], [7.76, 2.56, 12.857], [10.164, 9.322, 16.516], [0.988, 5.828, 13.115], [7.685, 2.465, 17.371], [5.242, 8.067, 8.779], [7.705, 3.458, 10.378], [1.233, 4.816, 14.379], [3.756, 8.474, 9.35], [8.5, 3.417, 5.236], [6.584, 8.789, 8.156], [3.876, 1.847, 13.07], [2.084, 7.056, 12.914], [1.533, 9.385, 7.175], [3.312, 3.668, 7.469], [7.314, 9.8, 9.205], [5.586, 0.057, 14.148], [0.505, 9.265, 9.568], [5.182, 1.82, 7.911], [3.078, 10.213, 16.536], [8.757, 1.17, 17.152], [4.313, 3.161, 12.228], [1.046, 8.33, 8.354], [1.259, 9.349, 12.023], [8.443, 9.738, 23.229], [4.945, 0.673, 24.757], [10.02, 6.419, 13.451], [1.528, 0.392, 19.486], [8.42, 1.732, 20.926], [4.911, 5.541, 19.296], [9.834, 9.331, 18.999], [1.297, 9.518, 21.057], [10.228, 3.019, 20.627], [10.19, 5.606, 22.948], [1.438, 4.487, 23.233], [3.193, 0.35, 22.945], [3.191, 5.597, 22.939], [1.67, 0.324, 17.249], [10.193, 0.355, 22.937], [4.926, 4.218, 21.13], [1.571, 5.49, 19.086], [6.693, 7.073, 24.33], [1.441, 0.672, 24.758], [3.23, 6.769, 19.045], [4.815, 0.162, 19.308], [1.438, 3.114, 24.708], [2.75, 8.693, 16.094], [6.722, 9.671, 19.161], [4.938, 3.115, 24.712], [8.311, 5.436, 18.966], [3.19, 3.071, 22.751], [4.963, 9.457, 21.065], [6.711, 2.952, 20.654], [8.44, 5.926, 24.764], [3.12, 9.476, 19.299], [4.99, 6.959, 20.855], [1.433, 6.886, 20.871], [8.448, 9.495, 21.115], [10.191, 8.328, 22.751], [6.692, 8.327, 22.747], [6.735, 8.123, 20.557], [10.192, 7.076, 24.336], [4.942, 5.924, 24.753], [4.913, 5.508, 17.22], [10.193, 3.079, 22.75], [6.583, 4.353, 19.227], [3.193, 7.07, 24.326], [3.192, 8.323, 22.742], [10.194, 1.822, 24.331], [6.694, 0.354, 22.94], [6.693, 1.82, 24.335], [3.234, 2.897, 20.64], [8.424, 4.246, 21.056], [8.443, 0.672, 24.757], [1.442, 9.737, 23.229], [3.192, 1.82, 24.336], [10.297, 8.028, 20.646], [10.207, 4.637, 19.307], [8.442, 8.367, 24.703], [3.206, 8.008, 20.65], [4.941, 8.365, 24.701], [8.444, 3.114, 24.705], [4.942, 4.482, 23.232], [6.693, 5.602, 22.941], [8.442, 4.489, 23.235], [1.468, 1.762, 20.968], [7.007, 1.812, 18.761], [6.598, 6.85, 18.941], [1.444, 8.366, 24.702], [4.943, 9.736, 23.229], [3.17, 1.493, 19.155], [8.446, 0.35, 19.502], [1.444, 5.925, 24.759], [8.347, 8.654, 14.133], [6.687, 3.075, 22.754], [8.596, 6.956, 20.482], [4.474, 10.459, 17.317], [1.436, 5.013, 17.098], [7.63, 0.504, 14.288], [5.592, 8.204, 14.468], [8.818, 7.116, 17.55], [3.064, 3.558, 15.515], [9.729, 2.433, 12.378], [8.51, 7.438, 12.823], [6.746, 7.736, 16.756], [3.742, 7.014, 16.568], [8.4, 3.871, 17.575], [5.098, 1.701, 20.667], [4.893, 3.146, 16.032], [1.488, 4.224, 21.051], [6.72, 2.342, 16.097], [0.588, 7.36, 18.553], [3.237, 4.229, 19.143], [10.426, 0.854, 16.256], [7.237, 6.039, 13.193]]}, "structure_after_r2SCAN": {"cell_angstrom": [10.5, 10.5, 30.0], "elements": "O O Si O Si Si Si O O O O Si O O O O O O O Si O Si O Si O Si Si O O Si O Si O O O O O Si O O Si O Si Si O O Si O O O O Si Si O O O Si O Si O O O O O O O O Si O Si Si O Hf O O Hf O Hf O O Hf O Hf O O O O O Hf Hf O O Hf O O O O Hf O O Hf O O O O O O O Hf Hf O O O O Hf O Hf O Hf Hf O O Hf Hf Hf O O Hf O O Hf O Hf O O O O Hf O Hf O O O O O O Hg Hg O O Hg Ta Hg Hg O O Hg O O O O Ta O", "tags": "0111000110110110100101010110110110111100010001011111101100011000100111012211111112222121122112112121121111221221212222211222112122222111221121211111111111111111111", "positions_angstrom": [[1.367, 3.552, 9.267], [1.009, 5.21, 11.58], [6.931, 4.781, 9.742], [5.44, 2.73, 11.084], [2.68, 0.043, 7.472], [1.785, 3.06, 7.771], [7.221, 2.867, 6.156], [3.453, 9.754, 13.141], [9.275, 10.407, 11.063], [1.906, 1.447, 7.704], [7.374, 8.721, 11.786], [2.575, 8.734, 12.225], [5.672, 4.278, 8.859], [3.184, 0.953, 15.103], [4.985, 6.909, 13.05], [3.459, 10.0, 8.818], [5.139, 4.359, 13.014], [0.466, 3.497, 6.846], [2.461, 7.602, 8.798], [1.894, 4.381, 15.722], [6.526, 1.433, 5.755], [10.334, 8.71, 17.533], [8.234, 2.994, 7.508], [7.714, 9.961, 10.782], [9.153, 5.465, 6.778], [5.903, 5.718, 12.513], [6.982, 2.396, 11.318], [6.089, 9.77, 6.989], [6.935, 0.801, 11.166], [4.017, 0.645, 13.779], [8.081, 5.749, 9.096], [10.465, 9.3, 11.05], [1.072, 2.555, 11.718], [5.876, 3.805, 6.369], [0.918, 3.014, 15.883], [9.79, 7.903, 11.446], [6.188, 5.624, 10.916], [1.614, 3.83, 10.888], [10.291, 7.312, 8.091], [7.688, 7.738, 7.566], [4.943, 3.433, 7.679], [10.617, 1.977, 19.087], [8.811, 6.591, 7.899], [9.366, 3.856, 6.626], [3.839, 0.305, 6.324], [3.574, 8.464, 10.956], [5.399, 0.698, 6.721], [3.208, 3.937, 11.178], [9.8, 1.183, 14.462], [7.7, 2.66, 12.766], [10.491, 9.765, 16.312], [1.109, 6.01, 13.035], [8.039, 3.004, 17.247], [5.242, 8.067, 8.779], [7.72, 3.45, 10.305], [1.54, 5.045, 14.244], [3.756, 8.474, 9.35], [8.5, 3.417, 5.236], [6.584, 8.789, 8.156], [3.858, 1.977, 12.914], [2.094, 7.316, 12.855], [1.533, 9.385, 7.175], [3.312, 3.668, 7.469], [7.314, 9.8, 9.205], [5.613, 0.248, 14.077], [0.505, 9.265, 9.568], [5.182, 1.82, 7.911], [3.312, 10.681, 16.545], [9.117, 1.7, 17.058], [4.336, 3.273, 12.096], [1.046, 8.33, 8.354], [1.241, 9.628, 11.975], [8.818, 10.358, 23.072], [5.32, 1.294, 24.599], [10.114, 6.495, 13.491], [1.909, 0.991, 19.383], [8.776, 2.328, 20.775], [5.314, 6.143, 19.279], [10.088, 9.808, 18.794], [1.66, 10.096, 20.887], [10.61, 3.559, 20.491], [10.565, 6.226, 22.79], [1.813, 5.107, 23.076], [3.568, 0.97, 22.788], [3.566, 6.218, 22.781], [1.915, 0.798, 17.224], [10.568, 0.975, 22.78], [5.299, 4.837, 20.97], [1.956, 6.021, 18.93], [7.067, 7.694, 24.172], [1.815, 1.292, 24.6], [3.651, 7.333, 18.848], [5.189, 0.754, 19.168], [1.813, 3.734, 24.55], [2.988, 9.136, 16.19], [7.072, 10.258, 19.023], [5.312, 3.736, 24.554], [8.681, 5.931, 18.979], [3.565, 3.692, 22.594], [5.32, 10.048, 20.888], [7.068, 3.504, 20.523], [8.814, 6.546, 24.606], [3.492, 10.063, 19.129], [5.339, 7.548, 20.76], [1.815, 7.466, 20.687], [8.823, 10.078, 20.956], [10.566, 8.949, 22.593], [7.066, 8.947, 22.589], [7.1, 8.724, 20.418], [10.567, 7.696, 24.178], [5.316, 6.544, 24.595], [5.563, 6.167, 16.804], [10.568, 3.699, 22.592], [6.921, 4.878, 19.058], [3.567, 7.691, 24.169], [3.566, 8.943, 22.585], [10.568, 2.442, 24.174], [7.068, 0.975, 22.782], [7.067, 2.44, 24.178], [3.609, 3.504, 20.48], [8.771, 4.859, 20.858], [8.818, 1.292, 24.6], [1.816, 10.357, 23.071], [3.567, 2.441, 24.178], [10.671, 8.604, 20.505], [10.586, 5.142, 19.142], [8.816, 8.988, 24.546], [3.56, 8.597, 20.493], [5.316, 8.986, 24.543], [8.818, 3.734, 24.548], [5.316, 5.103, 23.075], [7.067, 6.222, 22.784], [8.817, 5.109, 23.078], [1.848, 2.373, 20.846], [7.35, 2.361, 18.613], [6.975, 7.376, 18.869], [1.819, 8.986, 24.544], [5.318, 10.357, 23.072], [3.538, 2.09, 19.006], [8.799, 0.899, 19.374], [1.819, 6.545, 24.602], [8.221, 8.436, 14.428], [7.062, 3.696, 22.597], [8.986, 7.536, 20.347], [4.764, 11.063, 17.136], [1.784, 5.413, 16.953], [7.661, 0.918, 14.464], [5.707, 8.662, 13.746], [9.21, 7.525, 17.347], [3.379, 3.869, 15.46], [9.691, 2.625, 12.304], [8.579, 7.452, 12.925], [7.346, 7.204, 16.314], [4.234, 7.622, 16.404], [8.707, 4.434, 17.376], [5.456, 2.286, 20.53], [5.204, 3.458, 15.922], [1.898, 4.833, 20.839], [7.078, 2.77, 15.956], [0.945, 7.875, 18.382], [3.686, 4.821, 18.944], [10.69, 1.254, 16.097], [7.427, 5.945, 13.089]]}, "run_times": ["melt and quench of 2 cells with the learned potential PET-MAD, 64 runs (163 atoms): 2,090 to 4,747 s each on 4 vCPUs (AMD EPYC, Intel Xeon).", "r²SCAN relaxation, 121 runs (163 atoms): 178 to 1,068 s each on 16 vCPUs (AMD EPYC, Intel Xeon).", "HSE06 single point, 3 runs (163 atoms): 569 to 988 s each on 16 vCPUs (AMD EPYC, Intel Xeon)."]}